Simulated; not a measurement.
{"formula": "Bi6SeO12", "space_group": "R-3", "property": "point defect", "of": {"defect": "N on O's site", "site": ["O", "18f", 0.0363, 0.161, 0.8894]}, "method": {"name": "HSE06 supercell at one k-point, with the atoms held where r²SCAN left them after a search in PBEsol, and corrected for its size", "program": "VASP 6.6.1, with our DFT code for the band gap and the permittivities, and pydefect 0.10.1 for the correction", "known_error": "Only two deep acceptors' levels were checked, which were 0.06 and 0.13 eV deeper than measured."}, "notes": ["In such a compound of Bi, HSE06's gap may be too wide as well as too narrow, and the levels' depths err with it.", "The remaining notes are on the crystal's structure and ground state.", "With spin–orbit coupling a gap in r²SCAN is usually too narrow, so it needn't be nearer the real one than the gap without."], "caution": "Some of these results are doubtful; see the notes after them.", "values": {"host_band_gap_eV": 3.03, "stable_charges": null, "transition_levels": [{"charges": "+3/+2", "above_valence_band_eV": 0.59, "below_conduction_band_eV": 2.44}, {"charges": "+2/0", "above_valence_band_eV": null, "below_conduction_band_eV": null}, {"charges": "0/-1", "above_valence_band_eV": 1.84, "below_conduction_band_eV": 1.18}]}, "structure": {"cell": {"a": 10.412, "c": 9.186}, "sites": [["Bi", "18f", 0.0471, 0.2372, 0.6597], ["Se", "3a", 0, 0, 0], ["O", "18f", 0.0363, 0.161, 0.8894], ["O", "18f", 0.0399, 0.203, 0.3922]], "relaxed_in": "r²SCAN", "starting_structure": "a calculated one from the Alexandria database"}, "ground_state": {"method": "r²SCAN", "program": "our DFT code", "energy_above_hull_meV_per_atom": 103, "magnetic_order": "none"}, "notes_on_the_results": {"notes": ["Charges from +3 to −1 were calculated, in a supercell of 76 atoms whose images lie 10.4 Å apart. There, at one mean-value k-point, away from Γ, VASP relaxed 19 defect structures with PBEsol, and then, with r²SCAN, the best at each charge that the defect held. A relaxation stops, often at its first step in the second functional, once it is predicted to gain under 4 meV more in the first or 8 meV in the second, and that gain is counted. One that runs out of steps may have up to 50 meV left. The size correction (after Kumagai and Oba) uses a static permittivity of 25 to 46 by axis. Of two sites it is on the one that is lowest at a charge of −1, by 0.08 eV in PBEsol. Its other charges were started only there, and on another site its levels may differ.", "VASP then ran HSE06 on six of the defect's structures and on the perfect cell, with the atoms held. Those are the states that were stable in r²SCAN or might become so, and the hybrid hasn't tested any other charge. The valence-band top is the perfect cell's highest level, moved by r²SCAN's step from its k-point to the true top, and the gap of 3.0 eV is HSE06's by our DFT code. These values leave out spin–orbit coupling, which narrows the ground state's gap by 0.13 eV.", "The study in r²SCAN has these doubts. The closed shell at a charge of +1 came out unstable beside a stable open one, from whose structure it wasn't started. So a lower form or spin of it may have been missed, and its energy and levels aren't settled. That charge may be the lowest in mid-gap, so the energy there isn't settled. The hybrid ran only on its structures, so a level beside a charge of +1 isn't settled here either.", "As the Fermi level rises through the gap, the defect's charge seems to go from +3 to +2, then 0, then −1. (+3/+2) lies 0.59 eV above the valence-band top and 2.44 eV below the conduction-band bottom. (+2/0) isn't settled, and came out 1.29 eV above the valence-band top and 1.74 eV below the conduction-band bottom. It takes more than one electron at once (negative U), and there the charge +1 lies 0.44 eV higher. (0/−1) lies 1.84 eV above the valence-band top and 1.18 eV below the conduction-band bottom.", "Counting from the valence-band top, the study from r²SCAN's energies, in the same gap, has (+3/+2) at 0.70 eV; (+2/0) at 1.25 eV; (0/−1) at 1.68 eV. Not all of that study's levels are settled.", "At a charge of −1, it has 1 O at 1.32 Å and 1 Se at 1.88 Å, where O had 1 Se at 1.83 Å and 1 Bi at 2.24 Å (of which 1 Bi is now 4.34 Å away), and lies 2.0 Å off the site, and 5 O atoms have moved 0.6 to 0.8 Å off their sites. At a charge of 0, with one unpaired electron and 87% of the atoms' spin on one N and one O, it has 1 O at 1.26 Å, where O had 1 Se at 1.83 Å and 1 Bi at 2.24 Å (of which 1 Bi is now 4.23 Å away and 1 Se is now 2.04 Å away), and lies 1.9 Å off the site, and 3 O atoms have moved 0.7 Å off their sites. At a charge of +2, with one unpaired electron and 84% of the atoms' spin on one N and one O, it has 1 O at 1.25 Å, where O had 1 Se at 1.83 Å and 1 Bi at 2.24 Å (of which 1 Bi is now 4.04 Å away and 1 Se is now 2.07 Å away), and lies 1.8 Å off the site. At a charge of +3, it has 1 O at 1.21 Å, where O had 1 Se at 1.83 Å and 1 Bi at 2.24 Å (of which 1 Bi is now 4.14 Å away and 1 Se is now 2.08 Å away), and lies 1.9 Å off the site.", "At a charge of +3, HSE06 leaves a force of 0.8 eV/Å, net of any in the perfect cell, on an atom, so that state might gain up to some tenths of an eV by relaxing.", "At a charge of −1 it has moved so far that it is really an interstitial beside a vacancy. Only the nearest neighbours are listed, so longer bonds may be left out.", "The remaining notes are on the crystal's structure and ground state.", "Without spin–orbit coupling, a wide gap in r²SCAN of an oxide of Bi is typically within about 10% of the measured edge of absorption."]}, "run_times": {"this_property": ["Our DFT code, r²SCAN single point, 2 runs (19 atoms): 24 s (54 k-points) and 31 s (144 k-points) on 4 vCPUs.", "Our DFT code, HSE06 single point with band energies (19 atoms, 54 k-points, bands at 2 k-points): 99 s on 16 vCPUs (AMD EPYC).", "Our DFT code, r²SCAN single point with band energies (19 atoms, 80 k-points, bands at 4 k-points): 16 s on 4 vCPUs (Intel Xeon 6975P-C).", "Our DFT code, r²SCAN DFPT Γ-point phonons, permittivity and Born charges with their ground state (19 atoms, 4×4×4 k-mesh, further k-points of its own for the field's response): 3.6 min on 4 vCPUs (Intel Xeon 6975P-C).", "pydefect, finite-size charge corrections, 29 runs: 2 to 4 s each on 4 vCPUs, summing to 72 s.", "Its runs, timed or not, include those on the perfect crystal, and the semilocal search for the defect's structures."]}}